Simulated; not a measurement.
{"formula": "Na2ZnSnO4", "space_group": "P2/m", "property": "effective masses", "method": {"name": "r²SCAN without spin–orbit coupling or phonons, as the bare bands' conductivity masses, averaged over each edge's carriers at 300 K", "program": "The DFT code and BoltzTraP2 26.3.1", "known_error": "In our tests against HSE06 with spin–orbit coupling, r²SCAN's mean masses were 8% off for the electrons of 12 semiconductors and 13% off for the holes of nine, which were mostly too light."}, "notes": ["A carrier's mass is the harmonic mean over directions.", "The distance to the next band is the least at one k-point, among the states within 0.1 eV of the edge.", "Values are capped at 50 mₑ. A heavier mass is only rough, and the interpolation's noise can make it far too light.", "Coordinates of k are in the reciprocal axes of the conventional cell.", "The remaining notes are on the crystal's structure and ground state.", "The gap of an oxide of Zn, Cd, In or tetravalent Sn in r²SCAN is often half the real one."], "values": {"electron_mass_mₑ": 0.33, "electron_masses_by_direction_mₑ": {"at 4° from the normal to the ab plane": 0.39, "across that direction": 0.31}, "electron_density_of_states_mass_mₑ": 0.33, "effective_density_of_conduction_states_at_300_K_per_cm3": 4.7e+18, "conduction_bottom_at": "Γ", "distance_to_the_next_conduction_band_eV": 3.58, "hole_mass_mₑ": 2.3, "hole_masses_by_direction_mₑ": {"along b": 0.8, "at 9° from a": 20, "at 9° from the normal to the ab plane": "over 50"}, "hole_density_of_states_mass_mₑ": 7.0, "effective_density_of_valence_states_at_300_K_per_cm3": 4.6e+20, "valence_top_at": "zone-boundary point k = (0, 0, 0.5)", "distance_to_the_next_valence_band_eV": 0.39}, "structure": {"cell": {"a": 5.413, "b": 3.136, "c": 5.677, "beta": 108.72}, "sites": [["Na", "1a", 0, 0, 0], ["Na", "1e", 0.5, 0.5, 0], ["Zn", "1f", 0, 0.5, 0.5], ["Sn", "1g", 0.5, 0, 0.5], ["O", "2m", 0.2464, 0, 0.7017], ["O", "2n", 0.2732, 0.5, 0.286]], "relaxed_in": "r²SCAN", "starting_structure": "a calculated one, made by putting other elements into a structure from the Materials Project or the Crystallography Open Database and relaxing it with the learned potential PET-OMat"}, "ground_state": {"method": "r²SCAN", "program": "dft", "energy_above_hull_meV_per_atom": 32, "magnetic_order": "none"}, "notes_on_the_results": {"notes": ["Holes, whose edge lies at the zone-boundary point k = (0, 0, 0.5): 0.80 mₑ along b, 20.0 at 9° from a and 120 at 9° from the normal to the ab plane, with a harmonic mean of 2.30. Their density-of-states mass, with all bands and valleys, is 6.97 mₑ. At the edge's own wavevector, the next band lies 0.48 eV lower. Among the states within 0.1 eV of the edge, that vertical distance falls to about 0.39 eV."]}, "run_times": {"this_property": ["r²SCAN single point with band energies, 3 runs (8 atoms, 96 k-points): from 15 s (bands at 168 k-points) to 20 s (bands at 292 k-points) on 4 vCPUs (Intel Xeon), summing to 52 s.", "r²SCAN single point with band energies, 2 runs (8 atoms, 96 k-points, bands at 320 k-points): 7 s each on 16 vCPUs (Intel Xeon).", "BoltzTraP2, band interpolation and Boltzmann transport (8 atoms, 3 bands, 678 irreducible k-points): 9 s on 4 vCPUs (AMD EPYC).", "Together these used 7.8 vCPU-minutes."]}}